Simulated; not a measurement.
{"formula": "ZrCu9In2", "space_group": "R-3m", "property": "Bader charges", "method": {"name": "r²SCAN, with Bader's analysis of the density", "program": "our DFT code", "known_error": "In our tests on over 100 crystals, our DFT code's and VASP's mean charges of an element differed by 0.01 e in the median, and by about 0.3 e at most, in perchlorates, where our DFT code's match a calculation with all the electrons."}, "notes": ["Sites are numbered by element in the order of the structure's list, and are given only where an element's atoms differ by 0.05 e or more.", "A Bader charge is not an oxidation state: in a salt it's usually smaller, and in an alloy it also counts how the atoms share the space.", "Our own script averages the atoms' charges, and gives any maximum of the density on a bond between two like atoms of a non-metal or metalloid to those atoms.", "Electrons between the atoms, as in an electride, count as an atom's unless the density has a maximum there."], "structure": {"cell": {"a": 4.92, "c": 24.048}, "sites": [["Zr", "3a", 0, 0, 0], ["Cu", "3b", 0, 0, 0.5], ["Cu", "6c", 0, 0, 0.3338], ["Cu", "18h", 0.1651, 0.8349, 0.2502], ["In", "6c", 0, 0, 0.1386]], "relaxed_in": "r²SCAN", "starting_structure": "a calculated one from the Alexandria database"}, "values": {"mean_charges_e": {"Zr": 1.66, "Cu": -0.26, "In": 0.32}, "charges_of_unlike_sites_e": {"Cu1": -0.19, "Cu2": -0.37, "Cu3": -0.23}, "mean_basin_volumes_Å3": {"Zr": 14.9, "Cu": 13.0, "In": 18.1}}, "ground_state": {"method": "r²SCAN", "program": "our DFT code", "energy_above_hull_meV_per_atom": 27, "magnetic_order": "none"}, "run_times": {"this_property": ["Our DFT code, r²SCAN single point with Bader charges (12 atoms, 500 k-points): 41 s on 4 vCPUs (Intel Xeon)."]}}